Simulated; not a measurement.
{"formula": "Na2VF5", "space_group": "C2/c", "property": "electric field gradients and quadrupole couplings", "method": {"name": "r²SCAN+U (U = 1 eV on V)", "program": "dft", "known_error": "In our tests on 74 crystals, none a known magnet or with a U, 83 quadrupole couplings lay typically 10% from the measured ones, but small ones can be far off, and in four salts with nearly degenerate d orbitals Fe's Mössbauer splittings were mostly 1.6 to 3 times too large."}, "notes": ["The gradients are for atoms at rest. Vzz is the tensor's principal value of largest size. A coupling is the size of eQVzz/h, for the isotope's tabulated quadrupole moment Q (Stone, IAEA, INDC(NDS)-0833, 2021). A site's number counts its element's sites in the structure's order.", "The gradients are those of the magnetic state, whose order, uneven filling of the orbitals or slight distortion can give a site a gradient or an asymmetry that the structure's symmetry forbids. Where it makes a site's atoms differ, the largest is given. An NQR line leaves out the hyperfine field of that order, which would split it.", "The remaining notes are on the crystal's structure and ground state.", "In our tests on five chlorides and bromides, the gap in r²SCAN with a U was up to 1.5 eV too narrow. We have tested no fluoride, whose gap may be several eV too narrow.", "r²SCAN+U can choose the wrong magnetic order, or give one to a crystal that really has none."], "caution": "The crystal's structure or ground state is in some doubt; see the notes after the results.", "structure": {"cell": {"a": 11.546, "b": 5.366, "c": 7.445, "beta": 113.45}, "sites": [["Na", "8f", 0.1403, 0.4928, 0.2625], ["V", "4a", 0, 0, 0], ["F", "4e", 0, 0.1558, 0.25], ["F", "8f", 0.0733, 0.305, 0.9634], ["F", "8f", 0.1636, 0.1411, 0.6348]], "relaxed_in": "r²SCAN+U (U = 1 eV on V)", "starting_structure": "a calculated one from the Alexandria database"}, "values": {"sites": {"Na": {"Vzz_1e21_V_per_m2": -0.61, "asymmetry": 0.19, "Vzz_axis": "at 47° to its shortest bond (to F)", "isotope": "23Na", "quadrupole_coupling_size_MHz": 1.54, "highest_NQR_line_MHz": 0.775}, "V": {"Vzz_1e21_V_per_m2": -6.15, "asymmetry": 0.15, "isotope": "51V", "quadrupole_coupling_size_MHz": 7.73, "highest_NQR_line_MHz": 1.65}, "F1": {"Vzz_1e21_V_per_m2": 7.11, "asymmetry": 0.6}, "F2": {"Vzz_1e21_V_per_m2": 5.83, "asymmetry": 0.5}, "F3": {"Vzz_1e21_V_per_m2": 5.81, "asymmetry": 0.65}}}, "ground_state": {"method": "r²SCAN+U", "program": "dft", "energy_above_hull_meV_per_atom": 2, "magnetic_order": "antiferromagnetic"}, "notes_on_the_results": {"notes": ["The remaining notes are on the crystal's structure and ground state.", "The electrons with a U may settle in several states, and this is the lowest that a search found in this cell."]}, "run_times": {"this_property": ["r²SCAN+U single point with electric field gradients (16 atoms, 200 k-points, spin-polarised): 37 s on 16 vCPUs (Intel Xeon)."]}}